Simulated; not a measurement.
{"formula": "AgAs2Br", "space_group": "P3m1", "property": "band gap", "method": {"name": "HSE06, without phonons or spin–orbit coupling, but for the values that name the coupling", "program": "dft", "known_error": "In our tests on 80 compounds of Cu or Ag, HSE06 missed the measured gap by 0.35 eV on average, and was usually too narrow."}, "notes": ["HSE06's band edges were sought on its k-mesh, at points where the ground state's bands lie at or near their edges, and where its own levels pointed to a narrower gap. So a place that symmetry doesn't fix is usually taken from those bands, and is only rough.", "Coordinates of k are in the reciprocal axes of the conventional cell."], "structure": {"cell": {"a": 3.723, "c": 8.127}, "sites": [["Ag", "1a", 0, 0, 0], ["As", "1a", 0, 0, 0.3059], ["As", "1b", "1/3", "2/3", 0.4676], ["Br", "1c", "2/3", "1/3", 0.7966]], "relaxed_in": "r²SCAN+rVV10", "starting_structure": "a calculated one from the Alexandria database"}, "values": {"band_gap_eV": 1.05, "gap_type": "indirect", "valence_top_at": "near k = (0.08, 0.08, 0.5)", "conduction_bottom_at": "near k = (0.31, 0, 0.15)", "least_direct_gap_eV": 1.51, "least_direct_gap_at": "A", "band_gap_with_spin_orbit_eV": 1.02}, "ground_state": {"method": "r²SCAN+rVV10", "program": "dft", "energy_above_hull_meV_per_atom": 45, "band_gap_eV": 0.68, "magnetic_order": "none"}, "notes_on_the_results": {"notes": ["The gap with spin–orbit coupling is HSE06's, less the 0.03 eV that the coupling takes from the gap in r²SCAN on this structure."]}, "run_times": {"this_property": ["HSE06 single point with band energies (4 atoms, 196 k-points, bands at 5 k-points): 13 s on 16 vCPUs (AMD EPYC).", "HSE06 single point (4 atoms, 196 k-points): 14 s on 16 vCPUs (Intel Xeon).", "r²SCAN single point, 2 runs (4 atoms): 6 s (108 k-points) and 13 s (450 k-points) on 4 vCPUs (Intel Xeon).", "r²SCAN single point with band energies, 3 runs (4 atoms, 243 k-points): from 10 s (bands at 21 k-points) to 16 s (bands at 169 k-points) on 4 vCPUs (Intel Xeon), summing to 38 s.", "r²SCAN+SOC single point with band energies (4 atoms, 196 k-points, with a search for the band edges over many further k-points): 12 s on 16 vCPUs (Intel Xeon).", "Together these used 14 vCPU-minutes.", "Of these, the runs added for a study of the band edges with spin–orbit coupling (methods run: r²SCAN, r²SCAN+SOC) used 7.0 vCPU-minutes.", "A calculation may also rest on runs that weren't added for it."]}}